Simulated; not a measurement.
{"formula": "K3SmGa3B12S12I", "space_group": "P6_322", "property": "relaxed structure and ground state", "method": {"name": "r²SCAN", "program": "our DFT code", "spin_orbit_shift_from": {"band gap": "r²SCAN+SOC in VASP", "formation energy": "r²SCAN+SOC in VASP"}, "in_general": "The crystal is relaxed with density functional theory in our DFT code, a plane-wave PAW code, using r²SCAN, a meta-GGA functional, with spin. DFT starts from a learned potential's guess (PET-MAD or PET-OMat) where that lies near the starting structure, and from the starting structure too where the guess goes far. A few collinear magnetic orders are tried wherever a moment survives, and the relaxation keeps the starting symmetry unless such an order lowers it. All this is at 0 K, for perfectly ordered crystals, without zero-point energy, spin–orbit coupling, a Hubbard U or long-range dispersion forces.", "caveats": ["Sm's empty 4f level may really lie below the conduction band, and narrow the gap.", "Holding 4f in the core leaves false steps in formation energy. Beyond La's own error against measurement, our sesquioxides in plain r²SCAN are bound too weakly by 0.4 eV for each Pr, 0.25 for Nd and 0.1 for Sm, and too strongly by up to 0.1 for Tb to Er and 0.2 for Tm.", "The steps are smaller in alloys. The energy above competing phases mostly cancels these steps. A frozen 4f shell overstates the lanthanides' contraction. In our r²SCAN tests against measured cells, insulators' volumes were typically 2% too large with Pr or Nd and 1 to 2% too small with Dy to Tm, against 0.5% too large with Y, La or Lu.", "Our PAW files hold the 4f electrons of Sm in the core, as those of a trivalent ion, so its 4f moments and levels are left out unless a method treats that shell by name."]}, "notes": ["Sm is calculated as trivalent, with its 4f electrons held in the core, so their moment and levels are left out. Its PAW file is pslibrary's, regenerated by Quantum ESPRESSO 7.5's atomic code with an added f projector that was set by agreement with VASP.", "Holding 4f in the core leaves false steps in formation energy. Beyond La's own error against measurement, our sesquioxides in plain r²SCAN are bound too weakly by 0.4 eV for each Pr, 0.25 for Nd and 0.1 for Sm, and too strongly by up to 0.1 for Tb to Er and 0.2 for Tm. Gd's and Lu's, with 4f in the valence, are 0.15 and 0.2 too weak on that scale. The steps are smaller in alloys. The energy above competing phases mostly cancels these steps. A frozen 4f shell overstates the lanthanides' contraction. In our r²SCAN tests against measured cells, insulators' volumes were typically 2% too large with Pr or Nd and 1 to 2% too small with Dy to Tm, against 0.5% too large with Y, La or Lu. Sm's empty 4f level may really lie below the conduction band, and narrow the gap."], "structure": {"cell": {"a": 12.94, "c": 9.311}, "sites": [["K", "6g", 0.782, 0, 0], ["Sm", "2c", "1/3", "2/3", 0.25], ["Ga", "6g", 0.4601, 0, 0], ["B", "12i", 0.2047, 0.5365, 0.7842], ["B", "12i", 0.2527, 0.5889, 0.6064], ["S", "12i", 0.0671, 0.3936, 0.8212], ["S", "12i", 0.1589, 0.5072, 0.447], ["I", "2b", 0, 0, 0.25]], "relaxed_in": "r²SCAN", "starting_structure": "a measured one from the Crystallography Open Database", "before_relaxation": {"space_group": "P6_322", "cell": {"a": 12.921, "c": 9.318}, "sites": [["K", "6g", 0.7851, 0, 0], ["Sm", "2c", "1/3", "2/3", 0.25], ["Ga", "6g", 0.4618, 0, 0], ["B", "12i", 0.2034, 0.5358, 0.7832], ["B", "12i", 0.2504, 0.5879, 0.6062], ["S", "12i", 0.0645, 0.393, 0.8205], ["S", "12i", 0.1592, 0.5067, 0.4459], ["I", "2b", 0, 0, 0.25]]}}, "values": {"volume_Å3_per_atom": 21.1, "density_g_per_cm3": 2.75, "formation_energy_eV_per_atom": -0.936, "band_gap_eV": 2.78, "least_direct_gap_eV": 2.78, "formation_energy_with_spin_orbit_eV_per_atom": -0.934, "band_gap_with_spin_orbit_eV": 2.77, "magnetic_order_without_4f_moments": "none"}, "measured": ["Measured at an unlisted temperature: a = 12.921 Å and c = 9.318 Å (Guo et al., Chemical Communications, 2009; COD 7104623). The relaxed volume is 0.2% larger. In the measured cell, the relaxed fractional coordinates put every atom within 0.04 Å of its measured place."], "notes_on_the_results": {"notes": ["Relaxed K₃SmGa₃B₁₂S₁₂I: space group P6_322, 64 atoms in the primitive cell, 21.10 Å³ per atom, 2.75 g/cm³", "Neighbours: K has 4 S (2 at 3.28 and 2 at 3.59 Å) and 2 I at 3.66 Å [2 more S at 4.02 Å]. Sm has 6 S at 2.84 Å [SmS₆ octahedron, angles 83 to 102°]. Ga has 4 S (2 at 2.24 and 2 at 2.35 Å) [GaS₄ tetrahedron, angles 104 to 117°]. B1 and B2 have 5 B at 1.76 to 1.82 Å and 1 S at 1.85 to 1.87 Å. S1 has 1 B at 1.85 Å, 1 Ga at 2.24 Å (B–S–Ga 97°) and 1 K at 3.59 Å. S2 has 1 B at 1.87 Å, 1 Ga at 2.35 Å (B–S–Ga 96°), 1 Sm at 2.84 Å and 1 K at 3.28 Å. I has 6 K at 3.66 Å.", "Formation energy: −0.936 eV per atom, from bcc K (space group Im-3m), rhombohedral Sm (space group R-3m), α-Ga (space group Cmce), α-rhombohedral B (space group R-3m), orthorhombic S₈ (space group Fddd) and solid I₂ (space group Cmce).", "Magnetism: no moments survive from a start with parallel spins. Sm's 4f moment is left out, since its 4f electrons are held in the core.", "Band gap (r²SCAN): 2.78 eV, direct, at Γ.", "Band gap in VASP's r²SCAN, with spin–orbit coupling: 2.78 eV, against 2.79 eV without it. The same change would take the gap in our DFT code's r²SCAN to 2.77 eV, and leave it direct, or nearly so.", "In VASP's r²SCAN the coupling raises the formation energy by 0.002 eV per atom, which would take the value in our DFT code's r²SCAN to −0.934."]}, "run_times": {"this_calculation": ["The learned potential PET-OMat, first guess at the structure, which DFT may not use (64 atoms): 14 s on 4 vCPUs (Intel Xeon).", "Our DFT code, r²SCAN single point, 2 runs (64 atoms): 21 s (12 k-points, spin-polarised) and 68 s (36 k-points) on 16 vCPUs.", "Our DFT code, r²SCAN relaxation (64 atoms, 12 k-points, 6 steps): 22 s on 16 vCPUs (AMD EPYC).", "Our DFT code, r²SCAN single point with band energies, 2 runs (64 atoms, 12 k-points): 23 s (bands at 3 k-points) and 58 s (bands at 28 k-points) on 16 vCPUs."]}}